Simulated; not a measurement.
{"formula": "Tb2CdGe2", "space_group": "P4/mbm", "property": "Bader charges", "method": {"name": "r²SCAN, with Bader's analysis of the density", "program": "our DFT code", "known_error": "In our tests on ten compounds of lanthanides with 4f in the core, our DFT code's charge on the lanthanide was 0.03 to 0.08 e higher than VASP's, and no other element's differed by more."}, "notes": ["A Bader charge is not an oxidation state: in a salt it's usually smaller, and in an alloy it also counts how the atoms share the space.", "Our own script averages the atoms' charges, and gives any maximum of the density on a bond between two like atoms of a non-metal or metalloid to those atoms.", "Electrons between the atoms, as in an electride, count as an atom's unless the density has a maximum there.", "The remaining notes are on the crystal's structure and ground state.", "Tb is calculated as trivalent, with its 4f electrons held in the core, so their moment and levels are left out. Its PAW file is pslibrary's, regenerated with an added f projector that was set by agreement with VASP."], "values": {"mean_charges_e": {"Tb": 1.46, "Cd": -0.38, "Ge": -1.27}, "mean_basin_volumes_Å3": {"Tb": 18.4, "Cd": 25.3, "Ge": 24.9}}, "structure": {"cell": {"a": 7.303, "c": 4.2}, "sites": [["Tb", "4g", 0.1788, 0.6788, 0], ["Cd", "2b", 0, 0, 0.5], ["Ge", "4h", 0.3791, 0.8791, 0.5]], "relaxed_in": "r²SCAN", "starting_structure": "a calculated one from the Open Quantum Materials Database"}, "ground_state": {"method": "r²SCAN", "program": "our DFT code", "energy_above_hull_meV_per_atom": 0, "magnetic_order_without_4f_moments": "none"}, "run_times": {"this_property": ["Our DFT code, r²SCAN single point with Bader charges (10 atoms, 384 k-points): 32 s on 4 vCPUs (AMD EPYC)."]}}